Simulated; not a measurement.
{"formula": "FeAl", "space_group": "P4/mmm", "property": "altermagnetism and spin splitting", "method": {"name": "r²SCAN", "program": "dft", "known_error": "Its classing of a given order agreed with a second analysis for all 137 antiferromagnets in our tests, so it is as sure as the calculated order and structure."}, "notes": ["The remaining notes are on the crystal's structure and ground state.", "A real form can lie above another if it is made at high pressure or temperature. DFT can also misrank two forms, as r²SCAN puts rutile above anatase, and hcp Co above bcc.", "r²SCAN puts the magnetic metals Cr, Fe and Co too low in energy beside many of their compounds, so one that has been made can seem unstable, most of all where that element is among its competing phases.", "r²SCAN can give a metal moments that are too large, or that the real one lacks, and can choose the wrong order."], "values": {"is_altermagnet": false, "largest_spin_moment_within_a_sphere_μB": 2.27}, "measured": ["Measured on AlFe (Pm-3m): ordered moment 0 μB (for Fe)."], "structure": {"cell": {"a": 3.052, "c": 2.711}, "sites": [["Fe", "1a", 0, 0, 0], ["Al", "1d", 0.5, 0.5, 0.5]], "relaxed_in": "r²SCAN", "starting_structure": "a measured one from the Crystallography Open Database"}, "ground_state": {"method": "r²SCAN", "program": "dft", "energy_above_hull_meV_per_atom": 45, "magnetic_order": "antiferromagnetic"}, "notes_on_the_results": {"notes": ["In the calculated order, spins are parallel out to 2.71 Å, and opposed in all of the Fe–Fe pairs at 3.05 Å and in all at 4.08 Å. The real crystal's pattern can be another.", "It isn't an altermagnet, since a translation takes one spin's atoms to the other's, which makes the two spins' bands the same at every k-point. None of the orders that were searched is one.", "The remaining notes are on the crystal's structure and ground state.", "The crystal's relaxation began in space group Pm-3m with 2 atoms in the primitive cell, and didn't keep that symmetry.", "Another structure of this formula, one built by analogy with a form of FeGa, in space group R-3m, lies 34 meV per atom below the crystal."]}}